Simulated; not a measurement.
{"property": "core-level binding energies and their shifts (XPS)", "surface": "bare β-Si₃N₄(0001)", "species": "SiMe3(NMe2) ((dimethylamino)trimethylsilane), after a reaction on the surface. It is split into C4H11NSi (bonded to the surface's N and Si), H (bonded to the surface's N) and CH3 (bonded to the surface's Si). Within the adsorbate 1 Si–C and 1 C–H bonds opened.", "structure_from": "r²SCAN+rVV10 in our DFT code relaxed it, after a search with a learned potential. That search was for the whole adsorbate and met this product on the way, so other products may lie lower, and the barrier to it wasn't calculated. In that functional it lies at -5.45 eV from the clean slab and the free adsorbate.", "series": ["Core levels of the products of the adsorption of trimethylsilyl compounds, Me3SiX, on bare β-Si₃N₄(0001), changing the group X", "Core levels of the products of the adsorption of SiMe3(NMe2) on β-Si₃N₄(0001), changing how the surface is ended"], "slab": "The slab was cut from the bulk crystal, with five atomic planes. Its lowest layers are held at the bulk's places, and their cut bonds are capped with H. Its top was annealed with the learned potential PET-MAD-S 1.6, and r²SCAN+rVV10 then chose among several forms. Here its cell has 46 Si, 61 N, 33 H and 5 C in all, on 1.50 nm², which makes 0.67 of the added species per nm². This is the cleaved face, whose threefold Si and twofold N atoms have states in the gap. The crystal's own narrow channels run straight through the slab, to its held back. The clean face is metastable, as a rearranged form of a slab of 123 atoms lies about 1.5 eV lower in r²SCAN+rVV10.", "definition": "A binding energy is the energy that takes one electron out of that atom's core shell, with the other electrons relaxed and the nuclei held, as in the main line of an X-ray photoelectron spectrum (XPS). It counts from the clean face's vacuum level, with the substrate's own lines held where they are on the clean face, as spectra are aligned in practice. A measured spectrum counts from the sample's Fermi level, and so lies several eV lower, so it's the distances between the lines here, the substrate's included, that compare with one. A shift is this line less the other, so that a positive one is a higher binding energy. Its initial-state part is the change in the depth of the shell's Kohn–Sham level without a hole, and its final-state part is the rest, which is negative where the hole is better screened. Satellites, multiplets and vibrations are left out.", "method": "Plane-wave PAW DFT in VASP 6.6.1, in r²SCAN, HSE06 and PBEsol, all on that one structure, with a cutoff of 450 eV, real-space projectors, Gaussian smearing of 0.05 eV, the Γ point, and the Coulomb kernel cut off across the vacuum. The PAW files are Si_GW, N_GW, H and C. Each energy is the difference of two self-consistent total energies, with and without the hole (ΔSCF). The hole is spherical and has no spin, and the rest of the core is frozen. The runs have no spin. The electron leaves the slab. Our own classical correction turns the thin slab, with a hole in every cell, into a thick solid with one hole. It treats the hole as a charge in a layered dielectric (after Komsa and Pasquarello, Phys. Rev. Lett. 110, 095505, 2013), whose permittivity is the slab's own answer to a field in r²SCAN. With a hole the bands' fillings are held, with few or no empty bands, so VASP's warnings of too few bands and of their order are expected. The energy is minimised until a step gains under 3 meV, or for at most 16 steps (twice, if those still gain over 30), in PBEsol from the ground state's orbitals, and then in each other functional from the last one's. That aims at the state which grows out of the ground state, though where the hole pulls an empty level down, electrons can drift into it. Charges are Bader's, from critic2, and count the hole's own. They're only a rough guide to a shift, since a hole makes its atom's basin swell, and the border between two atoms of one element moves easily. So a species' gain of Bader electrons overstates what the hole draws from the slab, most of all where its atom is bonded to the surface. A bond here is a distance within about 0.4 Å of the sum of two covalent radii. For H that is 0.3 Å, so a line's fragment may be named without an H that bridges to the surface.", "scale": "The calculation gives only differences, so each functional is made to match one measured line of each element, which no shift depends on: Si 2p3/2 at 107.1 eV in SiH4 gas (our estimate from the 107.3 eV that Ozaki et al., 2016 give for Si 2p, which we take for the doublet's centre); N 1s at 405.52 eV in NH3 gas (as given by Jana and Herbert, 2023); C 1s at 290.84 eV in CH4 gas (as given by Wang and Chong, 2025).", "known_errors": "Our lab check was on OH, water and small molecules on oxides, half of them on TiO₂. r²SCAN missed 14 measured shifts between two lines of one element in one sample by 0.30 eV on average, or 11% of their mean size (HSE06 by 0.31 eV and PBEsol by 0.29 eV), and by 1.1 at most, and had the right sign in 14 of the 14 of 0.2 eV or more. It missed 4 distances between lines of unlike elements by 0.34 eV on average, or 0.16% (HSE06 by 0.26 eV and PBEsol by 0.53 eV), and by 0.5 at most. That met our own marks. It had no case like this one, with such a species on this sort of substrate, so these values' errors may be larger. On the molecules by which we chose the PAW files, r²SCAN's shifts differed on average from those of all-electron PySCF, whose whole core relaxes, by 0.18 eV for Si (7%; 6 molecules; 0.11 eV in the final-state part alone), 0.04 eV for N (1%; 8 molecules; 0.02 eV in the final-state part alone) and 0.05 eV for C (1%; 10 molecules; 0.03 eV in the final-state part alone). In tests on a few insulators and semiconductors, a line moved by 0.03 eV on average and 0.16 at most with the holes twice as far apart, at the same coverage (21 holes, in PBEsol); by 0.03 eV on average and 0.10 at most with a thicker slab (9 holes, in PBEsol); by 0.01 eV on average and 0.08 at most with a finer k-mesh (15 holes, in PBEsol); by 0.03 eV on average and 0.13 at most with a cutoff of 600 eV and exact projectors (9 holes, in r²SCAN). Between our thin slabs of one compound, the distance of the substrate's own lines from each other varies by up to about 0.4 eV (0.7 in SrTiO₃). No shift of a surface species from a free molecule was checked against measurements, and such a one also has the error of the face's vacuum level. The lines are for this coverage, and include the field of the species in the other cells. In three PBEsol tests outside metals, a quarter of the coverage moved a line by 0.14 to 0.37 eV, or 14 to 27% of the species' change to the vacuum level. A line also depends on its structure: bonds 0.02 Å shorter moved one molecule's Hf 4f by 0.22 eV.", "substrate": {"about": "Its own lines are of a hole on one atom near the clean slab's middle, which is only 3 Å under its outermost atoms, moved by their initial-state shifts to the mean of that element's atoms there.", "binding_energy_eV": {"Si 2p3/2": {"r²SCAN": 106.81, "HSE06": 106.81, "PBEsol": 106.73}, "N 1s": {"r²SCAN": 402.64, "HSE06": 402.66, "PBEsol": 402.81}}, "standard_deviation_of_those_atoms'_levels_in_r²SCAN_eV": {"Si": 0.15, "N": 0.25}, "electronic_permittivity_in_the_slab's_middle_in_r²SCAN": 4.3, "change_of_the_vacuum_level_from_the_clean_face's_in_r²SCAN_eV": -1.33}, "lines": [{"line": "Si 2p3/2", "atom": "Si1", "which_is": "Si in C4H11NSi, bonded to 2 C and N, and to N of the surface", "atoms_like_it_with_itself": 1, "bond_lengths_ang": {"C": [1.89, 1.95], "N": [1.89], "surface N": [1.79]}, "height_over_the_clean_face's_outermost_heavy_atom_ang": 1.2, "binding_energy_eV": {"r²SCAN": 107.78, "HSE06": 107.85, "PBEsol": 107.71}, "shifts": [{"from": "the substrate's own line", "eV": {"r²SCAN": 0.97, "HSE06": 1.03, "PBEsol": 0.98}, "initial-state_part_in_r²SCAN_eV": 1.0, "final-state_part_in_r²SCAN_eV": -0.03}, {"from": "free SiMe3(NMe2)'s Si bonded to N and 3 C", "eV": {"r²SCAN": 1.93, "HSE06": 1.97, "PBEsol": 1.85}, "initial-state_part_in_r²SCAN_eV": 3.34, "final-state_part_in_r²SCAN_eV": -1.41}], "in_r²SCAN": {"bader_charge_without_and_with_the_hole_e": [2.81, 2.0], "species'_gain_of_bader_electrons_with_the_hole": 0.48, "correction_for_the_hole's_images_already_included_eV": 2.09}}, {"line": "N 1s", "atom": "N2", "which_is": "N in C4H11NSi, bonded to 2 C and Si, and to Si of the surface", "atoms_like_it_with_itself": 1, "bond_lengths_ang": {"C": [1.5, 1.51], "Si": [1.89], "surface Si": [1.84]}, "height_over_the_clean_face's_outermost_heavy_atom_ang": 1.3, "binding_energy_eV": {"r²SCAN": 406.52, "HSE06": 406.6, "PBEsol": 406.61}, "shifts": [{"from": "the substrate's own line", "eV": {"r²SCAN": 3.89, "HSE06": 3.94, "PBEsol": 3.79}, "initial-state_part_in_r²SCAN_eV": 3.55, "final-state_part_in_r²SCAN_eV": 0.34}, {"from": "free SiMe3(NMe2)'s N bonded to 2 C and Si", "eV": {"r²SCAN": 2.79, "HSE06": 2.83, "PBEsol": 2.72}, "initial-state_part_in_r²SCAN_eV": 4.26, "final-state_part_in_r²SCAN_eV": -1.47}], "in_r²SCAN": {"bader_charge_without_and_with_the_hole_e": [-1.63, -1.4], "species'_gain_of_bader_electrons_with_the_hole": 0.22, "correction_for_the_hole's_images_already_included_eV": 2.11}}, {"line": "C 1s", "atom": "C3", "which_is": "C in C4H11NSi, bonded to 2 H and Si, and to Si of the surface", "atoms_like_it_with_itself": 1, "bond_lengths_ang": {"H": [1.09, 1.1], "Si": [1.95], "surface Si": [1.92]}, "height_over_the_clean_face's_outermost_heavy_atom_ang": 1.2, "binding_energy_eV": {"r²SCAN": 289.55, "HSE06": 289.62, "PBEsol": 289.69}, "shifts": [{"from": "free SiMe3(NMe2)'s C bonded to 3 H and Si", "eV": {"r²SCAN": -0.12, "HSE06": -0.08, "PBEsol": -0.05}, "initial-state_part_in_r²SCAN_eV": 1.79, "final-state_part_in_r²SCAN_eV": -1.91}], "in_r²SCAN": {"bader_charge_without_and_with_the_hole_e": [-1.3, -1.62], "species'_gain_of_bader_electrons_with_the_hole": 0.3, "correction_for_the_hole's_images_already_included_eV": 2.06}}, {"line": "C 1s", "atom": "C4", "which_is": "C in CH3, bonded to 3 H, and to Si of the surface", "atoms_like_it_with_itself": 1, "bond_lengths_ang": {"H": [1.08, 1.09, 1.09], "surface Si": [1.86]}, "height_over_the_clean_face's_outermost_heavy_atom_ang": 1.3, "binding_energy_eV": {"r²SCAN": 289.12, "HSE06": 289.14, "PBEsol": 289.22}, "shifts": [{"from": "free SiMe3(NMe2)'s C bonded to 3 H and Si", "eV": {"r²SCAN": -0.55, "HSE06": -0.56, "PBEsol": -0.52}, "initial-state_part_in_r²SCAN_eV": 0.9, "final-state_part_in_r²SCAN_eV": -1.45}], "in_r²SCAN": {"bader_charge_without_and_with_the_hole_e": [-0.82, -1.46], "species'_gain_of_bader_electrons_with_the_hole": 0.27, "correction_for_the_hole's_images_already_included_eV": 2.05}}, {"line": "C 1s", "atom": "C5", "which_is": "C in C4H11NSi, bonded to 3 H and N", "atoms_like_it_with_itself": 1, "bond_lengths_ang": {"H": [1.08, 1.09, 1.09], "N": [1.51]}, "height_over_the_clean_face's_outermost_heavy_atom_ang": 1.8, "binding_energy_eV": {"r²SCAN": 291.82, "HSE06": 291.85, "PBEsol": 291.75}, "shifts": [{"from": "free SiMe3(NMe2)'s C bonded to 3 H and N", "eV": {"r²SCAN": 0.65, "HSE06": 0.67, "PBEsol": 0.61}, "initial-state_part_in_r²SCAN_eV": 1.95, "final-state_part_in_r²SCAN_eV": -1.3}], "in_r²SCAN": {"bader_charge_without_and_with_the_hole_e": [0.24, -0.81], "species'_gain_of_bader_electrons_with_the_hole": 0.17, "correction_for_the_hole's_images_already_included_eV": 2.15}}, {"line": "C 1s", "atom": "C6", "which_is": "C in C4H11NSi, bonded to 3 H and N", "atoms_like_it_with_itself": 1, "bond_lengths_ang": {"H": [1.09, 1.09, 1.09], "N": [1.5]}, "height_over_the_clean_face's_outermost_heavy_atom_ang": 2.4, "binding_energy_eV": {"r²SCAN": 292.58, "HSE06": 292.62, "PBEsol": 292.51}, "shifts": [{"from": "free SiMe3(NMe2)'s C bonded to 3 H and N", "eV": {"r²SCAN": 1.41, "HSE06": 1.44, "PBEsol": 1.36}, "initial-state_part_in_r²SCAN_eV": 2.64, "final-state_part_in_r²SCAN_eV": -1.23}], "in_r²SCAN": {"bader_charge_without_and_with_the_hole_e": [0.27, -0.81], "species'_gain_of_bader_electrons_with_the_hole": 0.18, "correction_for_the_hole's_images_already_included_eV": 2.22}}, {"line": "C 1s", "atom": "C7", "which_is": "C in C4H11NSi, bonded to 3 H and Si", "atoms_like_it_with_itself": 1, "bond_lengths_ang": {"H": [1.09, 1.09, 1.09], "Si": [1.89]}, "height_over_the_clean_face's_outermost_heavy_atom_ang": 2.9, "binding_energy_eV": {"r²SCAN": 290.33, "HSE06": 290.37, "PBEsol": 290.38}, "shifts": [{"from": "free SiMe3(NMe2)'s C bonded to 3 H and Si", "eV": {"r²SCAN": 0.66, "HSE06": 0.67, "PBEsol": 0.64}, "initial-state_part_in_r²SCAN_eV": 1.84, "final-state_part_in_r²SCAN_eV": -1.18}], "in_r²SCAN": {"bader_charge_without_and_with_the_hole_e": [-0.69, -1.4], "species'_gain_of_bader_electrons_with_the_hole": 0.21, "correction_for_the_hole's_images_already_included_eV": 2.28}}, {"line": "Si 2p3/2", "atom": "Si8", "which_is": "surface Si bonded to 3 N, and to C of the species", "atoms_like_it_with_itself": 1, "bond_lengths_ang": {"N": [1.62, 1.78, 1.88], "species C": [1.92]}, "height_over_the_clean_face's_outermost_heavy_atom_ang": -0.2, "binding_energy_eV": {"r²SCAN": 106.23, "HSE06": 106.26, "PBEsol": 106.21}, "shifts": [{"from": "the substrate's own line", "eV": {"r²SCAN": -0.58, "HSE06": -0.55, "PBEsol": -0.52}, "initial-state_part_in_r²SCAN_eV": -0.5, "final-state_part_in_r²SCAN_eV": -0.08}], "in_r²SCAN": {"bader_charge_without_and_with_the_hole_e": [2.96, 2.58], "correction_for_the_hole's_images_already_included_eV": 1.91}}, {"line": "Si 2p3/2", "atom": "Si9", "which_is": "surface Si bonded to 3 N, and to C of the species", "atoms_like_it_with_itself": 1, "bond_lengths_ang": {"N": [1.72, 1.76, 1.81], "species C": [1.86]}, "height_over_the_clean_face's_outermost_heavy_atom_ang": -0.2, "binding_energy_eV": {"r²SCAN": 107.1, "HSE06": 107.11, "PBEsol": 107.02}, "shifts": [{"from": "the substrate's own line", "eV": {"r²SCAN": 0.29, "HSE06": 0.3, "PBEsol": 0.3}, "initial-state_part_in_r²SCAN_eV": 0.27, "final-state_part_in_r²SCAN_eV": 0.02}], "in_r²SCAN": {"bader_charge_without_and_with_the_hole_e": [2.98, 2.58], "correction_for_the_hole's_images_already_included_eV": 1.93}}, {"line": "N 1s", "atom": "N10", "which_is": "surface N bonded to 2 Si, and to Si of the species", "atoms_like_it_with_itself": 1, "bond_lengths_ang": {"Si": [1.76, 1.84], "species Si": [1.79]}, "height_over_the_clean_face's_outermost_heavy_atom_ang": -0.1, "binding_energy_eV": {"r²SCAN": 403.45, "HSE06": 403.48, "PBEsol": 403.56}, "shifts": [{"from": "the substrate's own line", "eV": {"r²SCAN": 0.81, "HSE06": 0.83, "PBEsol": 0.75}, "initial-state_part_in_r²SCAN_eV": 0.94, "final-state_part_in_r²SCAN_eV": -0.13}], "in_r²SCAN": {"bader_charge_without_and_with_the_hole_e": [-2.28, -1.71], "correction_for_the_hole's_images_already_included_eV": 1.95}}, {"line": "N 1s", "atom": "N11", "which_is": "surface N bonded to H and 2 Si", "atoms_like_it_with_itself": 1, "bond_lengths_ang": {"H": [1.01], "Si": [1.68, 1.73]}, "height_over_the_clean_face's_outermost_heavy_atom_ang": -0.4, "binding_energy_eV": {"r²SCAN": 403.74, "HSE06": 403.76, "PBEsol": 403.84}, "shifts": [{"from": "the substrate's own line", "eV": {"r²SCAN": 1.11, "HSE06": 1.1, "PBEsol": 1.03}, "initial-state_part_in_r²SCAN_eV": 0.64, "final-state_part_in_r²SCAN_eV": 0.47}], "in_r²SCAN": {"bader_charge_without_and_with_the_hole_e": [-1.95, -1.56], "correction_for_the_hole's_images_already_included_eV": 1.91}}, {"line": "Si 2p3/2", "atom": "Si12", "which_is": "surface Si bonded to 3 N, and to N of the species", "atoms_like_it_with_itself": 1, "bond_lengths_ang": {"N": [1.68, 1.71, 1.74], "species N": [1.84]}, "height_over_the_clean_face's_outermost_heavy_atom_ang": -0.3, "binding_energy_eV": {"r²SCAN": 107.97, "HSE06": 108.02, "PBEsol": 107.82}, "shifts": [{"from": "the substrate's own line", "eV": {"r²SCAN": 1.16, "HSE06": 1.2, "PBEsol": 1.1}, "initial-state_part_in_r²SCAN_eV": 1.1, "final-state_part_in_r²SCAN_eV": 0.06}], "in_r²SCAN": {"bader_charge_without_and_with_the_hole_e": [3.06, 2.99], "correction_for_the_hole's_images_already_included_eV": 1.92}}], "agreement_of_the_functionals": {"shifts_whose_sign_they_agree_on": 13, "shifts_whose_sign_they_disagree_on": 0, "other_shifts_within_0.1_eV_of_zero_in_one_or_more": 1, "their_mean_span": "0.08 eV, or 6% of the shifts' mean size"}, "clean_face's_top_atoms'_binding_energies_in_r²SCAN_eV": ["N bonded to 3 Si, 0.0 Å deep: 404.16", "Si bonded to 3 N, 0.5 Å deep: 107.24", "N bonded to 2 Si, 0.2 Å deep: 401.74", "Si bonded to 4 N, 1.6 Å deep: 106.64", "N bonded to 3 Si, 1.7 Å deep: 402.12", "N bonded to 3 Si, 1.7 Å deep: 402.98"], "structure": {"about": "In Å, with z along the outward normal. The atoms with lines are numbered, and the rest of the species and the slab's nearest atoms follow.", "cell_ang": [[13.158, 0.0, 0.0], [-6.579, 11.395, 0.0], [0.0, 0.0, 21.0]], "atoms": ["Si1 0.00 0.00 0.00", "N2 0.85 -1.68 0.15", "C3 1.40 1.36 0.03", "C4 -1.97 2.13 0.07", "C5 -0.18 -2.69 0.59", "C6 1.92 -1.71 1.21", "C7 -0.82 0.04 1.70", "Si8 1.64 2.64 -1.39", "Si9 -2.20 1.00 -1.39", "N10 -1.15 -0.42 -1.31", "N11 2.73 -0.59 -1.55", "Si12 1.71 -1.92 -1.46", "H -0.27 -0.56 2.42", "H -0.85 1.05 2.10", "H -1.84 -0.34 1.67", "H 1.03 2.02 0.84", "H 2.30 0.89 0.43", "H -2.61 1.80 0.89", "H -2.37 3.08 -0.28", "H -0.97 2.35 0.40", "H -0.99 -2.75 -0.12", "H -0.55 -2.39 1.57", "H 0.29 -3.67 0.66", "H 2.73 -1.03 0.97", "H 2.30 -2.72 1.29", "H 1.48 -1.41 2.16", "H 3.49 -0.49 -0.88", "N 0.14 3.23 -1.55", "N 0.70 -1.83 -2.83", "N -1.86 1.70 -2.92", "Si 3.11 0.40 -2.92", "N 2.68 -3.33 -1.20", "N 2.33 1.92 -2.86", "N -3.96 0.62 -1.25", "Si -1.02 -1.53 -2.76", "N 2.59 4.25 -1.15", "N -4.14 3.49 -1.47", "N 0.22 -4.66 -1.43", "N 4.81 0.57 -2.87", "N -1.76 -3.13 -2.70", "N 2.58 -0.42 -4.37", "Si 1.79 -4.74 -1.69", "Si -4.82 2.06 -1.70", "Si -0.77 3.09 -2.89", "Si 1.58 -1.81 -4.36", "N 4.77 -2.22 -2.91", "Si 1.89 2.78 -4.33", "Si -2.24 0.81 -4.34", "Si 4.34 -3.32 -1.70", "N -1.49 -0.76 -4.28"]}, "run_times": ["the ground state of a slab in VASP, in PBEsol and then r²SCAN and then HSE06, with its answer to a field (145 atoms): 1,436 s on 16 vCPUs (AMD EPYC).", "a core hole of a slab in VASP, in PBEsol and then r²SCAN and then HSE06, 12 runs (145 atoms): 637 to 1,710 s each on 16 vCPUs (AMD EPYC, Intel Xeon)."]}